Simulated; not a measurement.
{"formula": "BaPbF6", "space_group": "R-3", "property": "point defect", "of": {"defect": "Nb on Pb's site"}, "method": {"name": "r²SCAN supercell at one k-point, searched from several starting structures in PBEsol, corrected for its size, and set against HSE06's band edges", "program": "VASP 6.6.1, with our DFT code for the band edges and the permittivity, and pydefect 0.10.1 for the correction"}, "notes": ["Charges from +1 to −3 were calculated, in a supercell of 64 atoms whose images lie 10.0 Å apart. There, at one mean-value k-point, away from Γ, VASP relaxed 17 defect structures with PBEsol, and then, with r²SCAN, the best at each charge that the defect held. A relaxation stops, often at its first step in the second functional, once it is predicted to gain under 4 meV more in the first or 8 meV in the second, and that gain is counted. One that runs out of steps may have up to 50 meV left. The size correction (after Kumagai and Oba) uses a static permittivity of 9.2 to 9.9 by axis.", "Each charge's spin was chosen at a k-point that splits degenerate levels, and in PBEsol unless another came close there, so a higher one may be the true one. Only the nearest neighbours are listed, so longer bonds may be left out.", "The remaining notes are on the crystal's structure and ground state.", "The gap of a halide in r²SCAN is typically 25 to 35% too narrow, by our tests."], "caution": "Some of these results are doubtful; see the notes after them.", "structure": {"cell": {"a": 7.449, "c": 7.517}, "sites": [["Ba", "3a", 0, 0, 0], ["Pb", "3b", 0, 0, 0.5], ["F", "18f", 0.059, 0.2379, 0.6768]], "relaxed_in": "r²SCAN", "starting_structure": "a calculated one from the Materials Cloud three-dimensional crystals database, as copied in the data set Massive Atomic Diversity"}, "values": {"stable_charges": null, "transition_levels": null}, "ground_state": {"method": "r²SCAN", "program": "our DFT code", "energy_above_hull_meV_per_atom": 0, "magnetic_order": "none"}, "notes_on_the_results": {"notes": ["The band edges are HSE06's, by our DFT code, 5.4 eV apart. Aligned by the mean electrostatic potential, HSE06's valence-band top lies 0.98 eV below r²SCAN's, and its conduction-band bottom 0.37 eV above r²SCAN's, whose gap is 4.01 eV with the supercell's settings. These values leave out spin–orbit coupling, which widens the ground state's gap by 0.02 eV. Unless it is said below, a deep level stays put while those edges move, so its depth changes by that edge's shift.", "The defect's levels aren't settled, since at a charge of −3 the whole cell rearranged. Started from the same rearrangement, the perfect supercell gains nothing that matters in PBEsol, so the rearrangement is the defect's own, and reaches too far for this cell.", "The study goes on without counting those runs of the defect, so none of the numbers below is settled. As the Fermi level rises through the gap, the defect's charge goes from +1 to 0, then −3. (+1/0) lies 3.95 eV above the valence-band top and 1.41 eV below the conduction-band bottom: its electron traps itself on a single Pb (one with 6 F neighbours). That comes from the closed shell's own orbital, counted from the band edge, which avoids the self-interaction that spreads such a carrier. This level moves with that edge, so HSE06's shift is no part of its depth. In our tests an electron that spreads this far over its neighbours came out up to 1 eV deeper than in HSE06, where that charge often wasn't stable. (0/−3) lies 4.31 eV above the valence-band top and 1.06 eV below the conduction-band bottom. It takes more than one electron at once (negative U), and there the charge −1 lies 0.51 eV higher and −2 lies 0.50 eV higher. A missing state could only deepen the donor level.", "At a charge of +1, it has 6 F at 1.94 Å, where Pb had 6 F at 2.08 Å. At a charge of −3, it has 6 F at 1.93 Å, where Pb had 6 F at 2.08 Å. At a charge of 0 the defect has the trapped electron. 36% of its orbital is on one Pb, with 61% in all on six F nearby. The Pb's 6 bonds to F, of 2.08 Å, lengthen by 0.15 Å.", "Formation energy, not settled: 0.62 eV with the Fermi level in mid-gap (−2.07 eV at the valence-band top and −1.28 eV at the conduction-band bottom), under the conditions of growth that favour the defect most, with chemical potentials, counted from the elements at 0 K, of −13.40 eV for Nb and −4.81 eV for Pb, in equilibrium with solid Ba₂PbF₈ (structure by analogy), solid Pb₃F₈ (structure by analogy) and solid BaNbF₇ (structure by analogy). Where the energy is below zero, the defect would form until it had moved the Fermi level.", "At a charge of 0 the defect can capture a hole from the valence-band top, which frees 3.95 eV. Its luminescence isn't settled, since its levels aren't, so these numbers are only for information. The atoms then move, by 2.6 amu^½ Å in mass-weighted distance, and give 1.65 eV to phonons, so the emission peaks at 2.30 eV. Of that relaxation, 0.47 eV is the correction for the cell's size, mostly for the ions' polarisation beyond it. The motion and its forces are only those within the cell. By the forces that set off that motion, the phonons' mean energy is 46 meV, and so the Huang–Rhys factor is 36. That makes the band 0.65 eV wide at half its height in the cold, and 0.77 eV at 300 K. The two states' parabolas cross 0.80 eV up, which is the classical barrier to capture without light. Any error in HSE06's gap passes into these energies.", "At a charge of −3 at least one starting structure didn't settle, or rearranged the whole cell, and is left out. Where Nb has a partly filled d or f shell, its levels are less sure, since r²SCAN misplaces such a shell."], "on_the_method": {"known_error": "Twenty donors' levels were 0.15 eV from measured ones on average, but the seven deeper than 0.1 eV were 0.4 off and the worst 1.4; formation energies were 0.5 eV off for Schottky and Frenkel pairs, nearly all in halides, and a like calculation of neutral oxygen vacancies was 0.8 eV off."}}, "run_times": {"this_property": ["Our DFT code, r²SCAN single point (8 atoms, 81 k-points): 6 s on 4 vCPUs (AMD EPYC).", "Our DFT code, HSE06 single point with band energies (8 atoms, 54 k-points, bands at 2 k-points): 19 s on 16 vCPUs (AMD EPYC).", "Our DFT code, r²SCAN single point with band energies (8 atoms, 160 k-points, bands at 4 k-points): 8 s on 4 vCPUs (AMD EPYC).", "Our DFT code, r²SCAN DFPT Γ-point phonons, permittivity and Born charges with their ground state (8 atoms, 81 k-points, further k-points of its own for the field's response): 16 s on 16 vCPUs (AMD EPYC).", "pydefect, finite-size charge corrections, 21 runs: 2 to 4 s each on 4 vCPUs (Intel Xeon), summing to 49 s.", "Its runs, timed or not, include those on the perfect crystal, and any on an element, but not those behind its hull of competing phases."]}}